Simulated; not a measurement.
{"title": "On bare CuO(111), one Cu atom takes 2 Me₂amd", "sort": "removal by an acid", "process": "A model of a step in thermal atomic layer etching. Materials and reagents are varied systematically, so this pair needn't be a known or workable etch.", "surface": "bare CuO(111). The reacting atom is one of the top Cu atoms, chosen for its low coordination. It starts with 3 O as neighbours.", "notation": "Each energy is that of its equation's right side less the left, so it's negative where energy is released. What isn't in square brackets is a gas. Me₂amd is N,N'-dimethylacetamidinate.", "series": [{"series": "On oxides, a metal atom takes 2 Me₂amd", "what_changes": "the surface", "here": "bare CuO(111)"}, {"series": "On bare CuO(111), one Cu atom takes 2 of an anionic ligand", "what_changes": "the ligand", "here": "Me₂amd"}, {"series": "On bare CuO(111), one Cu atom takes one Me₂amd after another", "what_changes": "their number", "here": 2}, {"series": "On oxides, a metal atom takes as many Me₂amd as its valence", "what_changes": "the surface", "here": "bare CuO(111)"}], "method": {"slab": "The slab was cut from the crystal, at r²SCAN+rVV10's lattice, as a stoichiometric and nonpolar one whose ending the learned potential PET-MAD chose. Both its sides were relaxed in r²SCAN+rVV10 before its lowest atoms were held. Its ions start in high spin, in an antiferromagnetic order. The searches for lower electronic states keep that order, and no Hubbard U is used. For this record DFT relaxed all but the 32 held atoms of the slab's 128 (Cu₆₄O₆₄), in a periodic cell of 11.49 by 12.90 Å at 111° (1.39 nm²) that is 27.5 Å high.", "dft": "Plane-wave PAW DFT in our DFT code, with a cutoff of 570 eV (around which the plane waves fade out), a 2×2 mesh of k-points shifted from Γ by 0.5 and 0.5 of a step, Gaussian smearing of 0.02 eV and a dipole correction. Each gas is one molecule in a box, at the same cutoff. Structures were converged on r²SCAN+rVV10's own forces, to 0.03 eV/Å unless a doubt says otherwise, by our optimiser, in which a learned potential only chooses the next point. Each energy is then a single point with a search for lower electronic states, magnetic ones included. The values in HSE06-D3(BJ), rev-vdW-DF2 and RPBE are such single points on r²SCAN+rVV10's structures, and not those methods' own minima or saddles. RPBE has no dispersion term, so can put a state that dispersion binds, as it does a large adsorbed molecule, far too high.", "search": "Each changed surface was searched with the potential PET-MAD-S 1.6, learned from r²SCAN without spin, with D3(BJ) added, in 432 to 528 relaxations from random starts, short hot dynamics, ligands placed anew, hops of anions and hops of protons. The lowest forms were then annealed and ranked again by a second learned potential, for further starts. Only forms in which every ligand is whole and bonded to the reacting atom, and no other metal atom has moved by over 1.6 Å, were counted. Those counts include a deeper search, from new starts and with more moves of anions, for the surface with 1 Me₂amd on its Cu atom and 1 H on its O atoms, the surface with 2 Me₂amd on its Cu atom and 2 H on its O atoms and the surface without its Cu atom and with 2 H in its place. The vacancy was also searched without the limit on moves, which found nothing over 0.1 eV below the given form. More starts were then made from these states' forms and their relatives' (with other ligands, or more or fewer, on this slab or a like one), and most were first relaxed and ranked with a second learned potential. Such a start led DFT to the given form of [the surface without its Cu atom and with 2 H in its place]. This record's counts and times leave out that ranking, and the starts that weren't kept. Molecules' shapes and spins were searched with the learned potential OrbMol-v2. DFT relaxed the lowest one or few of each, and its own lowest is given. A lower form may exist.", "crystal": "The bulk crystal is CuO in the space group P2_1/c, relaxed in r²SCAN+rVV10, with a 3×6×4 mesh of k-points. It starts as an antiferromagnet, and its largest moment in μB ends at 0.7 in HSE06-D3(BJ), 0.4 in RPBE, 0.3 in rev-vdW-DF2 and 0.6 in r²SCAN+rVV10."}, "known_errors": ["This sort missed our check against whether acetylacetone etches oxide powders continuously, a little or not at all, which tests only an order. Over 9 cases, the energy of an atom's whole removal from one flat face in r²SCAN+rVV10 put 7 of 20 like pairs (35%) in the measured order, where the mark was 75% and chance gives 50%. So these energies alone don't tell which oxides an acid etches. No other acid was tested. Split afterwards, 4 of 6 pairs of one valence were right, but only 3 of the other 14. The likely reason is that these energies lack the entropy of the gas that is used up, and so favour a metal that takes more ligands.", "A search with twice the effort and another seed led DFT to a form of one of the changed surfaces over 0.1 eV lower in 11 of 46 repeated cases (by up to 1.33 eV). Those repeats were made without any deeper search. On halides, slabs with 1.5 to 2.1 times the atoms changed 12 cases' energies by 0.076 eV on average (2.1% of their mean size), and by at most 0.22. VASP, on the same structures and where it found the same total moments, changed 26 cases' energies by 0.035 eV on average (1.3% of their mean size), and by at most 0.18. A finer k-mesh changed 24 cases' energies by 0.007 eV on average (0.2% of their mean size), and by at most 0.08.", "With two or more ligands on the atom, one search alone can miss a far lower form. ", "Molecules and crystals passed our check of the changes between like cases, against measured or tabulated enthalpies, which include the vibrations that these energies lack. r²SCAN+rVV10's mean errors, with their shares of the enthalpies' mean size, were 0.17 eV (5%) for 19 sublimations of halides, 0.10 eV (9%) for 13 gaseous dimers and adducts, 0.31 eV (33%) for 9 gas reactions that each exchange two to four F for Cl (half of it from InF₃ alone) and 0.33 eV (35%) for 4 reactions that form gaseous acetylacetonates. In the first two groups its values mostly lie above the enthalpies. On r²SCAN+rVV10's structures the four shares were 4, 8, 50 and 52% in HSE06-D3(BJ); 11, 10, 39 and 46% in rev-vdW-DF2; 43, 42, 41 and 53% in RPBE; 4, 5, 35 and 24% in ωB97M-V.", "Energies are electronic ones, extrapolated to no smearing, with no zero-point, thermal or entropy terms and no spin–orbit coupling. They hold for this slab and coverage, and the slab's size wasn't varied for this case.", "These are differences between minima. No barrier was calculated, nor any decomposition of the ligands, and each gas is the one written molecule, though some would condense or form larger ones."], "doubts": ["r²SCAN+rVV10 makes CuO's cell 10% shorter along a and 14% longer along b than measured (Crystallography Open Database, 7212242), and the slab has that lattice.", "Some of these results are doubtful; see the notes after them."], "values": [{"quantity": "energy to take up the last ligand from its acid", "definition": "[the surface with 1 Me₂amd on its Cu atom and 1 H on its O atoms] + H(Me₂amd) → [the surface with 2 Me₂amd on its Cu atom and 2 H on its O atoms]", "eV": {"r²SCAN+rVV10": -0.74, "HSE06-D3(BJ)": -0.64, "rev-vdW-DF2": -0.49, "RPBE": 1.03}, "agreement": "The 3 methods with dispersion agree on the sign, and span 0.25 eV, or 34% of r²SCAN+rVV10's value. RPBE, without dispersion, has the opposite sign to r²SCAN+rVV10."}, {"quantity": "energy for the atom to leave with its ligands", "definition": "[the surface with 2 Me₂amd on its Cu atom and 2 H on its O atoms] → [the surface without its Cu atom and with 2 H in its place] + Cu(Me₂amd)₂", "eV": {"r²SCAN+rVV10": 3.38, "HSE06-D3(BJ)": 3.0, "rev-vdW-DF2": 2.87, "RPBE": 0.06}, "agreement": "The 3 methods with dispersion agree on the sign, and span 0.51 eV, or 15% of r²SCAN+rVV10's value. RPBE, without dispersion, has the same sign as r²SCAN+rVV10."}, {"quantity": "energy of the whole removal from this site", "definition": "[the starting surface] + 2 H(Me₂amd) → [the surface without its Cu atom and with 2 H in its place] + Cu(Me₂amd)₂", "eV": {"r²SCAN+rVV10": 0.26, "HSE06-D3(BJ)": -0.01}}, {"quantity": "energy of the whole removal from the bulk crystal", "definition": "[one Cu atom's share of the bulk crystal] + 2 H(Me₂amd) → Cu(Me₂amd)₂ + H₂O", "eV": {"r²SCAN+rVV10": 1.25, "HSE06-D3(BJ)": 1.08, "rev-vdW-DF2": 1.07, "RPBE": 0.57}, "agreement": "The 3 methods with dispersion agree on the sign, and span 0.18 eV, or 14% of r²SCAN+rVV10's value. RPBE, without dispersion, has the same sign as r²SCAN+rVV10."}], "notes": ["In the search for the surface with 2 Me₂amd on its Cu atom and 2 H on its O atoms, the learned potential met a form 1.20 eV below its own lowest, in which a ligand was no longer bonded to the reacting atom, and which DFT didn't calculate. That form was passed over, so the state may be metastable.", "In RPBE and rev-vdW-DF2 a slab has next to no gap where r²SCAN+rVV10 gives it one, so those values are less sure.", "rev-vdW-DF2's values are less sure, since the program warned of the starting surface, the surface with 1 Me₂amd on its Cu atom and 1 H on its O atoms, the surface with 2 Me₂amd on its Cu atom and 2 H on its O atoms and the surface without its Cu atom and with 2 H in its place (changed order, unconfirmed state, lower energy magnetic state, unfinished search).", "In rev-vdW-DF2 the atoms' moments differ much from r²SCAN+rVV10's in the starting surface, the surface with 1 Me₂amd on its Cu atom and 1 H on its O atoms, the surface with 2 Me₂amd on its Cu atom and 2 H on its O atoms and the surface without its Cu atom and with 2 H in its place.", "RPBE's values are less sure, since the program warned of the starting surface, the surface with 1 Me₂amd on its Cu atom and 1 H on its O atoms, the surface with 2 Me₂amd on its Cu atom and 2 H on its O atoms and the surface without its Cu atom and with 2 H in its place (changed order, lower energy magnetic state, unconfirmed state, unfinished search).", "In RPBE the atoms' moments differ much from r²SCAN+rVV10's in the starting surface, the surface with 1 Me₂amd on its Cu atom and 1 H on its O atoms, the surface with 2 Me₂amd on its Cu atom and 2 H on its O atoms and the surface without its Cu atom and with 2 H in its place."], "states": {"about": "All of these are r²SCAN+rVV10's, unless a key names another method. An atom's number is its place in the cell, and a bonded neighbour is any atom within about 1.3 times the sum of the covalent radii. Atoms' moments are Hirshfeld's. A slab's gap and edges are those of the whole thin slab at its k-points, surface states and underside included, so they aren't the material's own. Those points omit Γ, so they can overstate even the slab's gap, and serve only to compare states. Where a molecule has no bound empty level, its LUMO is a state of its box. The dipole is the whole cell's, and is positive where its positive end is on top. Numbers differ from state to state. Positions are those of the reacting atom, its ligands and their bonded neighbours, or of the atoms around a vacancy, with the vacuum along +z.", "each": [{"state": "the starting surface", "formula": "Cu₆₄O₆₄", "bonded_neighbours_Å": {"Cu60": "O120 1.81, O112 1.90, O100 1.93"}, "bonds_that_tie_it_to_the_surface_Å": {"Cu60": [1.81, 1.9, 1.93]}, "bader_charges_e": {"Cu60": 0.99}, "moments_muB": {"cell": 0.0, "sizes on the other Cu": "0.51 to 0.57"}, "gap_eV": {"r²SCAN+rVV10": 0.4, "HSE06-D3(BJ)": 2.13}, "band_edges_from_the_vacuum_eV": {"r²SCAN+rVV10": {"highest_filled": -5.41, "lowest_empty": -5.01}, "HSE06-D3(BJ)": {"highest_filled": -6.24, "lowest_empty": -4.11}}, "dipole_e_Å": 0.0, "positions_Å": "Cu60 -0.82 9.62 13.59; O100 -0.86 9.41 11.67; O112 -0.52 11.47 13.26; O120 -1.07 7.91 14.11"}, {"state": "the surface with 1 Me₂amd on its Cu atom and 1 H on its O atoms", "formula": "Cu₆₄C₄H₁₀N₂O₆₄", "other_starts_relaxed_by_dft_lie_higher_by_eV": [0.35], "bonded_neighbours_Å": {"Cu60": "O120 1.92, O100 1.95, O112 1.99, N129 1.93, Cu62 2.69", "H144": "O119 0.97"}, "bonds_that_tie_it_to_the_surface_Å": {"Cu60": [1.92, 1.95, 1.99]}, "ligands'_bonds_to_metal_atoms_Å": ["Me₂amd: N129–Cu60 1.93, N133–Cu62 1.94"], "rise_from_its_starting_place_Å": 0.12, "bader_charges_e": {"Cu60": 1.08, "N129": -1.25, "N133": -1.24, "sum over the ligands": -0.44}, "moments_muB": {"cell": 0.0, "Cu60": 0.52, "sizes on the other Cu": "0.50 to 0.57"}, "gap_eV": {"r²SCAN+rVV10": 0.35, "HSE06-D3(BJ)": 1.94}, "dipole_e_Å": 0.69}, {"state": "the surface with 2 Me₂amd on its Cu atom and 2 H on its O atoms", "formula": "Cu₆₄C₈H₂₀N₄O₆₄", "other_starts_relaxed_by_dft_lie_higher_by_eV": [0.13, 0.14], "bonded_neighbours_Å": {"Cu60": "O112 1.90, N150 1.92, N134 1.99, Cu62 2.80", "H129": "O119 0.97", "H145": "O120 1.00"}, "bonds_that_tie_it_to_the_surface_Å": {"Cu60": [1.9]}, "ligands'_bonds_to_metal_atoms_Å": ["Me₂amd: N130–Cu45 1.96, N134–Cu60 1.99", "Me₂amd: N146–Cu62 1.99, N150–Cu60 1.92"], "rise_from_its_starting_place_Å": 1.06, "bader_charges_e": {"Cu60": 0.99, "N130": -1.23, "N134": -1.22, "N146": -1.24, "N150": -1.24, "sum over the ligands": -0.88}, "moments_muB": {"cell": 0.0, "sizes on the other Cu": "0.49 to 0.58"}, "gap_eV": {"r²SCAN+rVV10": 0.3, "HSE06-D3(BJ)": 1.98}, "band_edges_from_the_vacuum_eV": {"r²SCAN+rVV10": {"highest_filled": -3.84, "lowest_empty": -3.53}, "HSE06-D3(BJ)": {"highest_filled": -4.75, "lowest_empty": -2.77}}, "dipole_e_Å": 1.21, "positions_Å": "Cu45 -3.55 9.71 13.72; Cu60 -0.55 10.33 14.65; Cu62 2.07 9.82 13.79; O112 -0.43 11.61 13.25; O119 1.73 7.88 14.20; O120 -1.12 7.93 13.93; H129 1.53 7.98 15.14; N130 -3.57 10.16 15.63; C131 -4.75 9.63 16.28; C132 -2.88 11.10 16.25; C133 -3.44 11.78 17.47; N134 -1.69 11.50 15.80; C135 -0.88 12.36 16.65; H136 -5.01 8.68 15.81; H137 -5.62 10.30 16.19; H138 -4.59 9.44 17.35; H139 -3.19 12.84 17.46; H140 -3.03 11.35 18.39; H141 -4.53 11.69 17.51; H142 -1.30 13.37 16.73; H143 -0.76 11.96 17.66; H144 0.11 12.48 16.21; H145 -1.03 8.54 13.15; N146 2.15 10.29 15.72; C147 3.26 11.08 16.21; C148 1.27 9.82 16.61; C149 1.58 9.87 18.08; N150 0.13 9.32 16.14; C151 -0.81 8.64 17.01; H152 2.95 12.08 16.55; H153 3.79 10.59 17.03; H154 3.98 11.23 15.41; H155 2.49 9.30 18.30; H156 0.77 9.48 18.68; H157 1.77 10.90 18.38; H158 -1.59 8.22 16.39; H159 -0.33 7.82 17.57; H160 -1.28 9.31 17.74"}, {"state": "H(Me₂amd)", "formula": "C₄H₁₀N₂", "other_starts_relaxed_by_dft_lie_higher_by_eV": [0.05], "bonded_neighbours_Å": {"H1": "N2 1.00"}, "bader_charges_e": {"H1": 0.39, "N6": -1.24}}, {"state": "the surface without its Cu atom and with 2 H in its place", "formula": "Cu₆₃H₂O₆₄", "other_starts_relaxed_by_dft_lie_higher_by_eV": [0.12, 0.29, 0.41], "bonded_neighbours_Å": {"H128": "O119 0.98", "H129": "O111 0.97", "O119": "H128 0.98, Cu47 1.92, Cu60 1.93", "O99": "Cu46 1.88, Cu59 1.90, Cu41 1.91", "O111": "H129 0.97, Cu46 1.97, Cu57 1.98, Cu63 1.99"}, "moments_muB": {"cell": -1.0, "sizes on the other Cu": "0.50 to 0.58"}, "gap_eV": {"r²SCAN+rVV10": 0.39, "HSE06-D3(BJ)": 2.08}, "dipole_e_Å": 0.04, "positions_Å": "O99 -0.85 9.39 11.75; O111 -0.52 11.60 13.22; O119 -1.08 7.90 14.08; H128 -1.01 8.57 13.36; H129 -0.58 10.71 13.60"}, {"state": "Cu(Me₂amd)₂", "formula": "CuC₈H₁₈N₄", "bonded_neighbours_Å": {"Cu1": "N21 1.98, N2 1.98, N6 1.98, N17 1.98"}, "bader_charges_e": {"Cu1": 1.07, "N2": -1.29, "N6": -1.29, "N17": -1.29, "N21": -1.29}, "moments_muB": {"molecule": 1.0, "Cu1": 0.61}, "homo_lumo_gap_eV": {"r²SCAN+rVV10": 1.64, "HSE06-D3(BJ)": 3.41}, "positions_Å": "Cu1 10.06 9.51 9.52; N2 11.19 8.33 8.41; C3 11.50 6.97 8.06; C4 11.84 9.37 7.92; C5 12.96 9.25 6.93; N6 11.36 10.51 8.41; C7 11.87 11.81 8.07; H8 10.84 6.30 8.61; H9 12.53 6.69 8.31; H10 11.35 6.76 6.99; H11 13.35 10.22 6.64; H12 12.61 8.73 6.03; H13 13.76 8.65 7.35; H14 12.93 11.94 8.35; H15 11.78 12.04 7.00; H16 11.30 12.56 8.61; N17 8.93 10.70 10.64; C18 8.62 12.07 10.96; C19 8.27 9.66 11.12; C20 7.14 9.72 12.10; N21 8.75 8.52 10.62; C22 8.23 7.23 10.98; H23 9.32 12.72 10.43; H24 7.61 12.36 10.66; H25 8.73 12.29 12.03; H26 7.37 9.10 12.98; H27 6.24 9.30 11.65; H28 6.94 10.73 12.43; H29 7.15 7.13 10.77; H30 8.74 6.47 10.39; H31 8.38 6.98 12.04"}, {"state": "H₂O", "formula": "H₂O", "bonded_neighbours_Å": {"H1": "O2 0.96"}, "bader_charges_e": {"H1": 0.57, "O2": -1.14}}]}, "notes_on_the_results": {"doubts": ["In the surface with 2 Me₂amd on its Cu atom and 2 H on its O atoms the ligands come within 2.3 Å of their periodic images, so its energy is that of a crowded layer."]}, "run_times": ["r²SCAN+rVV10 relaxation in our DFT code, with the learned potential PET-MAD choosing the steps, 14 runs (128 to 160 atoms): 198 to 1,646 s each on 32 vCPUs (AMD EPYC, AMD EPYC 9755, Intel Xeon).", "r²SCAN+rVV10 single point in our DFT code, with a search for lower electronic states, 14 runs (128 to 160 atoms): 385 to 1,337 s each on 32 vCPUs (AMD EPYC, AMD EPYC 9755, Intel Xeon 6975P-C, Intel Xeon Platinum 8488C).", "search for low forms with the learned potential PET-MAD and D3(BJ), 8 runs (129 to 160 atoms): 993 to 4,540 s each on 16 vCPUs (AMD EPYC, Intel Xeon).", "search for low forms with the learned potential PET-MAD and D3(BJ) (128 atoms): 2,122 s on 32 vCPUs (AMD EPYC).", "rev-vdW-DF2 single point in our DFT code, with a search for lower electronic states, 5 runs (128 to 160 atoms): 1,757 to 5,424 s each on 32 vCPUs (AMD EPYC, AMD EPYC 9755, Intel Xeon 6975P-C).", "RPBE single point in our DFT code, with a search for lower electronic states, 5 runs (128 to 160 atoms): 2,203 to 6,934 s each on 32 vCPUs (AMD EPYC, AMD EPYC 9755, Intel Xeon 6975P-C).", "HSE06-D3(BJ) single point in our DFT code, with a search for lower electronic states, 5 runs (128 to 160 atoms): 46 to 74 s each on one H100.", "anneals by molecular dynamics, and relaxations with a learned potential, and not DFT, 4 runs (129 to 160 atoms): 86 to 165 s each on one shared H100.", "search for a molecule's low forms with the learned potential OrbMol-v2, 3 runs (3 to 31 atoms): 8 to 279 s each on 8 vCPUs (AMD EPYC).", "r²SCAN+rVV10 relaxation of a molecule in our DFT code, with the learned potential OrbMol-v2 choosing the steps, 4 runs (3 to 31 atoms): 14 to 285 s each on 16 vCPUs (AMD EPYC).", "r²SCAN+rVV10 single point of a molecule in our DFT code, with a search for lower electronic states, 3 runs (3 to 16 atoms): 32 to 47 s each on 8 vCPUs (AMD EPYC).", "rev-vdW-DF2 single point of a molecule in our DFT code, with a search for lower electronic states, 2 runs (3 to 16 atoms): 18 to 47 s each on 8 vCPUs (AMD EPYC).", "RPBE single point of a molecule in our DFT code, with a search for lower electronic states, 2 runs (3 to 16 atoms): 11 to 29 s each on 8 vCPUs (AMD EPYC).", "HSE06-D3(BJ) single point of a molecule in our DFT code, with a search for lower electronic states, 2 runs (16 to 31 atoms): 27 to 146 s each on 16 vCPUs (AMD EPYC).", "ωB97M-V single point of a molecule in our DFT code, with a search for lower electronic states (16 atoms): 129 s on 16 vCPUs (AMD EPYC).", "r²SCAN+rVV10 single point of a molecule in our DFT code, with a search for lower electronic states (31 atoms): 138 s on 16 vCPUs (AMD EPYC).", "rev-vdW-DF2 single point of a molecule in our DFT code, with a search for lower electronic states (31 atoms): 80 s on 16 vCPUs (AMD EPYC).", "RPBE single point of a molecule in our DFT code, with a search for lower electronic states (31 atoms): 68 s on 16 vCPUs (Intel Xeon).", "a run of our DFT code that needed more memory (31 atoms): 455 s on 16 vCPUs (Intel Xeon).", "ωB97M-V single point of a molecule in our DFT code, with a search for lower electronic states (31 atoms): 37 s on one H100.", "HSE06-D3(BJ) single point of a molecule in our DFT code, with a search for lower electronic states (3 atoms): 20 s on 8 vCPUs (AMD EPYC).", "ωB97M-V single point of a molecule in our DFT code, with a search for lower electronic states (3 atoms): 66 s on 8 vCPUs (AMD EPYC).", "r²SCAN+rVV10 single point of the bulk crystal in our DFT code, with a search for lower electronic states (16 atoms): 14 s on 16 vCPUs (AMD EPYC).", "rev-vdW-DF2 single point of the bulk crystal in our DFT code, with a search for lower electronic states (16 atoms): 15 s on 16 vCPUs (AMD EPYC).", "RPBE single point of the bulk crystal in our DFT code, with a search for lower electronic states (16 atoms): 12 s on 16 vCPUs (AMD EPYC).", "HSE06-D3(BJ) single point of the bulk crystal in our DFT code, with a search for lower electronic states (16 atoms): 17 s on one H200."]}